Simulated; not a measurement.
{"formula": "FeS", "space_group": "P4/nmm", "property": "pair of antisites", "of": {"defect": "Fe and S on each other's sites", "ends_as": "another defect, in which an exchanged atom lies far from the site that it was given", "charge": 0}, "method": {"name": "r²SCAN+rVV10 supercell, relaxed in a fixed cell", "program": "dft", "known_error": "It wasn't checked against measurement; in our tests larger cells changed it by up to 0.52 eV, and may change it by more where the two atoms aren't neighbours or leave their sites."}, "notes": ["Two nearby atoms of unlike elements, from among Fe and S, were exchanged in an antiferromagnetic supercell of 64 atoms that repeats every 11.0 Å, and all atoms were relaxed in the fixed cell.", "Only the neutral defect was calculated, though in a crystal with a gap a charged one may cost less.", "The remaining notes are on the crystal's structure and ground state.", "In square sheets of Fe in tetrahedra, r²SCAN gives moments that are too large, and often a gap. Real crystals with such sheets are mostly metals, with smaller moments or, as in FeSe and LiFeAs, no magnetic order.", "r²SCAN+rVV10 can choose the wrong magnetic order, or give one to a crystal that really has none."], "caution": "Some of these results are doubtful; see the notes after them.", "structure": {"origin_choice": 2, "cell": {"a": 3.824, "c": 5.024}, "sites": [["Fe", "2a", 0.75, 0.25, 0], ["S", "2c", 0.25, 0.25, 0.2506]], "relaxed_in": "r²SCAN+rVV10", "starting_structure": "a measured one from the Crystallography Open Database"}, "values": {"energy_to_exchange_two_nearby_atoms_eV": 5.5}, "ground_state": {"method": "r²SCAN+rVV10", "program": "dft", "energy_above_hull_meV_per_atom": 0, "magnetic_order": "antiferromagnetic"}, "notes_on_the_results": {"notes": ["The cheapest pair that stays exchanged is Fe–S (4.39 Å), whose exchange takes 5.50 eV.", "The exchanged S ends 1.4 Å and the exchanged Fe ends 1.6 Å from the site that it was given, so the energy is that of what the swap turns into, and not of a plain pair of antisites. The distances that shorten by 0.4 Å or more, to under 3.6 Å, are 1 Fe–S from 2.65 to 2.20 Å, 1 Fe–S from 3.82 to 2.41 Å, 3 Fe–S from 3.73 to 2.58 Å, 1 Fe–Fe from 4.22 to 3.13 Å, 1 Fe–Fe from 3.82 to 3.30 Å, 1 S–S from 3.72 to 2.82 Å and 2 more, which may include new bonds. In all, 2 S and 1 Fe move by 1.2 to 1.6 Å.", "The exchanged atoms' moments: Fe +3.1 μB, against +2.9 on its own site. Each is counted in a sphere whose size follows the atom's shortest bond, so part of a change can come from that. The crystal's gap in r²SCAN+rVV10 is 0.55 eV, and the swap leaves 1.0 electrons in it, about 0.2 eV above the valence band. Further filled levels lie up to about 0.1 eV above the valence band.", "A learned potential (PET-OMat) gave DFT its first guess. It also pushed the atoms around this pair to look for other minima, and the lowest that it reached in that way led DFT to the form that counts. Also relaxed: Fe–S (4.39 Å) from its first guess, 0.08 eV higher. Fe–S (2.29 Å) doesn't count, since on relaxing one of the two atoms goes back to its own site. But the exchange of Fe–S (2.29 Å) then leaves another defect, with an atom of Fe 2.4 Å from the nearest Fe site. That takes only about 1.2 eV, on the relaxation's k-points and with no further check, so the crystal may disorder more easily than its swap suggests. Further pairs were relaxed only with that potential, which can't rule out Fe–S (4.22 Å) and Fe–S (4.52 Å).", "The remaining notes are on the crystal's structure and ground state.", "Its volume ends 8% larger than in the measured structure from which it began, which is beyond the usual error.", "Only estimates put some other structures of this formula higher, so one may still be lower. They rest partly on stored DFT results in the DFT code's r²SCAN, shifted by a fit to the scale of the DFT code's r²SCAN+rVV10, and partly on structures that a learned potential relaxed, and DFT didn't.", "In its magnetic order, a distortion strains the crystal by up to 2.0%, which is averaged out in the structure that is given."]}, "run_times": {"this_property": ["The learned potential PET-OMat, relaxations of a supercell with an antisite pair, 2 runs (64 atoms): 22 s (1 defect position) and 57 s (3 defect positions) on 16 vCPUs.", "r²SCAN+rVV10 relaxation in a fixed cell, 4 runs (64 atoms, 2×2×2 k-mesh, spin-polarised): from 72 s (5 steps) to 4.0 min (20 steps) on 16 vCPUs (AMD EPYC), summing to 13 min.", "r²SCAN+rVV10 single point, 6 runs (64 atoms, spin-polarised): from 50 s (2×2×2 k-mesh) to 3.0 min (32 k-points) on 16 vCPUs, summing to 8.7 min.", "r²SCAN+rVV10 single point, 2 runs (8 atoms, spin-polarised): 14 s (256 k-points) and 18 s (64 k-points) on 4 vCPUs (AMD EPYC).", "Together these used 6.2 vCPU-hours.", "Its runs, timed or not, include those on the perfect crystal."]}}